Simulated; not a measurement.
{"formula": "FeGe", "space_group": "C2/m", "property": "band gap", "method": {"name": "HSE06, without phonons or spin–orbit coupling", "program": "dft", "known_error": "In our tests HSE06 closed several narrow gaps, of up to 0.3 eV, and an optical one of 0.75 eV. A zero can also be false where the real crystal has a lower symmetry."}, "notes": ["The remaining notes are on the crystal's structure and ground state.", "A real form can lie above another if it is made at high pressure or temperature. DFT can also misrank two forms, as r²SCAN puts rutile above anatase, and hcp Co above bcc.", "r²SCAN puts the magnetic metals Cr, Fe and Co too low in energy beside many of their compounds, so one that has been made can seem unstable, most of all where that element is among its competing phases.", "r²SCAN can give a metal moments that are too large, or that the real one lacks, and can choose the wrong order."], "caution": "The crystal's structure or ground state is in some doubt; see the notes after the results.", "structure": {"cell": {"a": 11.756, "b": 4.03, "c": 4.944, "beta": 104.45}, "sites": [["Fe", "2a", 0, 0, 0], ["Fe", "2c", 0, 0, 0.5], ["Fe", "4i", 0.2031, 0, 0.3711], ["Ge", "4i", 0.1898, 0, 0.8573], ["Ge", "4i", 0.4339, 0, 0.7078]], "relaxed_in": "r²SCAN", "starting_structure": "a calculated one from the Materials Project"}, "values": {"band_gap_eV": 0.0}, "measured": ["Measured on FeGe (hexagonal kagome (CoSn type), P6/mmm): band gap 0 eV (metallic, no gap)."], "ground_state": {"method": "r²SCAN", "program": "dft", "energy_above_hull_meV_per_atom": 79, "band_gap_eV": 0.0, "magnetic_order": "ferromagnetic"}, "notes_on_the_results": {"notes": ["Neither spin has a gap at the Fermi level in HSE06.", "HSE06's result is from a start with a U on the d or f orbitals (but none in the result), which ends 15 meV per atom below the usual start, with no atom moved.", "The remaining notes are on the crystal's structure and ground state.", "Another structure of this formula, one from the Materials Project in space group P6/mmm, lies 20 meV per atom below the crystal."]}, "run_times": {"this_property": ["HSE06 single point with band energies, 2 runs (8 atoms, 147 k-points, bands at 12 k-points, spin-polarised): 5.6 to 11 min each on 16 vCPUs (AMD EPYC).", "HSE06 single point (8 atoms, 147 k-points, spin-polarised): 3.8 min on 16 vCPUs (AMD EPYC).", "Together these used 5.3 vCPU-hours."]}}